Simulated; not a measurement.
{"formula": "CsTi2Cl7", "space_group": "P2_1/m", "property": "a calculation that gave no result", "of": {"calculation": "magnetocrystalline anisotropy", "settings": {"functional": "r2SCAN", "self-consistent": false}}, "method": {"name": "magnetocrystalline anisotropy, for the crystal as relaxed in r²SCAN+U+rVV10 (U = 1.4 eV on Ti)", "program": "dft"}, "notes": ["The remaining notes are on the crystal's structure and ground state.", "In our tests on five chlorides and bromides, the gap in r²SCAN with a U was up to 1.5 eV too narrow.", "r²SCAN+U+rVV10 can choose the wrong magnetic order, or give one to a crystal that really has none.", "A U can give moments to a compound with one d electron that really has none, as it does the metal SrVO₃, and VO₂, whose ions really pair."], "caution": "The crystal's structure or ground state is in some doubt; see the notes after the results.", "structure": {"cell": {"a": 6.27, "b": 11.711, "c": 7.209, "beta": 90.96}, "sites": [["Cs", "2e", 0.0585, 0.25, 0.3627], ["Ti", "4f", 0.4054, 0.1102, 0.8546], ["Cl", "2e", 0.1062, 0.25, 0.8644], ["Cl", "2e", 0.5621, 0.25, 0.6363], ["Cl", "2e", 0.5544, 0.25, 0.0891], ["Cl", "4f", 0.2503, 0.004, 0.6264], ["Cl", "4f", 0.2647, 0.5006, 0.1132]], "relaxed_in": "r²SCAN+U+rVV10 (U = 1.4 eV on Ti)", "starting_structure": "a calculated one from the Materials Project"}, "ground_state": {"method": "r²SCAN+U+rVV10", "program": "dft", "energy_above_hull_meV_per_atom": 7, "magnetic_order": "antiferromagnetic"}, "notes_on_the_results": {"notes": ["The anisotropy is not settled, since second variation couldn't be solved, and self-consistent runs alone aren't made for an order of so low a symmetry. The finest k-mesh has 45 points, with a smearing of 0.05 eV.", "The remaining notes are on the crystal's structure and ground state.", "The crystal lies 7 meV per atom above another structure of this formula, a measured one (COD 1540763) in space group P2/c."]}, "run_times": {"this_calculation": ["r²SCAN single point with force-theorem magnetic anisotropy, stopped by an error (20 atoms, 18 k-points, spin-polarised): 99 s on 16 vCPUs (AMD EPYC).", "r²SCAN single point (20 atoms, 18 k-points, spin-polarised): 73 s on 4 vCPUs (AMD EPYC).", "r²SCAN single point (20 atoms, 45 k-points, spin-polarised): 60 s on 16 vCPUs (AMD EPYC).", "pymatgen, Ewald sums of magnetic dipoles: 1 s on 4 vCPUs (AMD EPYC).", "Together these used 47 vCPU-minutes."]}}